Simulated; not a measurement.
{"formula": "LaMg2Ga4", "space_group": "Immm", "property": "electric field gradients and quadrupole couplings", "method": {"name": "r²SCAN", "program": "dft", "known_error": "In our tests on 74 crystals, 83 quadrupole couplings of various elements lay typically 10% from the measured ones, and within 25% four times in five, though small ones can be far off."}, "notes": ["The gradients are for atoms at rest. Vzz is the tensor's principal value of largest size. A coupling is the size of eQVzz/h, for the isotope's tabulated quadrupole moment Q (Stone, IAEA, INDC(NDS)-0833, 2021). A site's number counts its element's sites in the structure's order."], "caution": "Some of these results are doubtful; see the notes after them.", "structure": {"cell": {"a": 4.204, "b": 4.309, "c": 16.887}, "sites": [["La", "2a", 0, 0, 0], ["Mg", "4j", 0.5, 0, 0.1859], ["Ga", "4i", 0, 0, 0.4261], ["Ga", "4j", 0.5, 0, 0.3467]], "relaxed_in": "r²SCAN", "starting_structure": "a calculated one from the Alexandria database"}, "values": {"sites": {"La": {"Vzz_1e21_V_per_m2": -4.64, "asymmetry": 0.89, "isotope": "139La", "quadrupole_coupling_size_MHz": 23.1, "highest_NQR_line_MHz": 4.53}, "Mg": {"Vzz_1e21_V_per_m2": -1.47, "asymmetry": 0.32, "isotope": "25Mg", "quadrupole_coupling_size_MHz": 7.1, "highest_NQR_line_MHz": 2.09}, "Ga1": {"Vzz_1e21_V_per_m2": -2.84, "asymmetry": 0.88, "Vzz_axis": "along a", "isotope": "69Ga", "quadrupole_coupling_size_MHz": 11.8, "highest_NQR_line_MHz": 6.6}, "Ga2": {"Vzz_1e21_V_per_m2": 6.34, "asymmetry": 0.74, "Vzz_axis": "along b", "isotope": "69Ga", "quadrupole_coupling_size_MHz": 26.2, "highest_NQR_line_MHz": 14.2}}}, "ground_state": {"method": "r²SCAN", "program": "dft", "energy_above_hull_meV_per_atom": 11, "magnetic_order": "none"}, "notes_on_the_results": {"notes": ["By Löwdin's projections, Ga1's p orbital along the axis of Vzz holds 0.79 electrons, and the two across it 0.87 each on average; Ga2's p orbital along the axis of Vzz holds 0.90 electrons, and the two across it 0.95 each on average. These counts move charge from anions to cations, so they compare only between sites with like neighbours, and to about 0.03 electron. In our tests an imbalance of under 0.2 electron followed the gradient poorly.", "At La and Mg, a coarser mesh of k-points may change the gradient by up to a quarter, or by 0.04 × 10²¹ V/m² where it is small.", "Where the asymmetry is near 1, Vzz's sign and axis say little."]}, "run_times": {"this_property": ["r²SCAN single point with electric field gradients, 2 runs (7 atoms): 11 s (1,296 k-points) and 20 s (2,700 k-points) on 16 vCPUs (AMD EPYC).", "r²SCAN single point (7 atoms, 576 k-points): 30 s on 4 vCPUs (AMD EPYC).", "Together these used 10 vCPU-minutes."]}}